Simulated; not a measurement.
{"formula": "C3H5NO", "space_group": "P2_1/c", "property": "orbital make-up of the electronic states", "method": {"name": "r²SCAN+rVV10, with Löwdin's projections of the states", "program": "our DFT code", "known_error": "In our tests on 61 crystals, our DFT code and VASP agreed within 0.05 eV on a centre and 1 point on a share nine times in ten, but another choice of orbitals often changes a share by 10 to 60% of itself, and typically moves a centre by 0.1 eV, or by 0.3 for an early metal's d and 0.7 for a metal's p."}, "notes": ["Our DFT code projects the states on free atoms' orbitals, made orthogonal by Löwdin's method, and our own script averages over energy, so counts and shares are approximate.", "A shell's centre is the mean energy of the middle 80% of its filled states, over all its element's atoms, and its marks are the means around their 10% and 90% points. Its count includes its share of the bonds, so a formally empty shell has one too.", "What a shell has below the lowest energy that is counted, as in the 2s bands of N, O and F, is left out, so its count can be short.", "Energies are from the valence-band top, and states are counted down to −12 eV. A shell may have gaps between its marks, so its centre is a mean and needn't be a level. Weight in a distant band can pull a mark far out, and the centre too.", "The shares of the highest filled and the lowest empty state are means over any states that are degenerate with them. Those within 0.3 eV can differ, since a flatter band nearby can outweigh that state.", "The rest of the states lies in shells that aren't named, such as most elements' outer s, or in no orbital, as between the atoms.", "The remaining notes are on the crystal's structure and ground state.", "In a crystal of molecules, the gap in r²SCAN+rVV10 was typically 35 to 45% narrower than by G₀W₀ in our tests."], "caution": "The crystal's structure or ground state is in some doubt; see the notes after the results.", "structure": {"cell": {"a": 8.14, "b": 5.559, "c": 9.705, "beta": 122.32}, "sites": [["C", "4e", 0.1409, 0.1566, 0.3809], ["C", "4e", 0.2135, 0.5151, 0.9937], ["C", "4e", 0.3258, 0.7187, 0.9867], ["H", "4e", 0.0578, 0.1948, 0.8851], ["H", "4e", 0.1641, 0.1527, 0.2807], ["H", "4e", 0.1939, 0.512, 0.096], ["H", "4e", 0.3776, 0.6509, 0.7045], ["H", "4e", 0.4826, 0.4872, 0.6146], ["O", "4e", 0.3475, 0.7524, 0.3698], ["N", "4e", 0.4011, 0.629, 0.6123]], "relaxed_in": "r²SCAN+rVV10", "starting_structure": "a measured one from the Crystallography Open Database"}, "values": {"filled_shells": {"C 2p": {"electrons_per_atom": 2.7, "centre_eV": -4.13, "lower_mark_eV": -8.3, "upper_mark_eV": -0.6}, "H 1s": {"electrons_per_atom": 0.6, "centre_eV": -5.78, "lower_mark_eV": -9.6, "upper_mark_eV": -2.9}, "O 2p": {"electrons_per_atom": 4.7, "centre_eV": -2.21, "lower_mark_eV": -6.2, "upper_mark_eV": -0.1}, "N 2p": {"electrons_per_atom": 4.1, "centre_eV": -4.59, "lower_mark_eV": -9.0, "upper_mark_eV": -0.3}}, "shares_within_0.3_eV_of_the_valence_band_top_percent": {"O 2p": 57, "N 2p": 23, "C 2p": 16, "H 1s": 1, "the rest": 2}, "shares_within_0.3_eV_of_the_conduction_band_bottom_percent": {"C 2p": 75, "N 2p": 10, "O 2p": 9, "H 1s": 1, "the rest": 6}, "shares_of_the_highest_filled_state_percent": {"O 2p": 66, "C 2p": 17, "N 2p": 12, "H 1s": 2, "the rest": 2}, "shares_of_the_lowest_empty_state_percent": {"C 2p": 74, "O 2p": 9, "N 2p": 9, "H 1s": 1, "the rest": 6}}, "ground_state": {"method": "r²SCAN+rVV10", "program": "our DFT code", "energy_above_hull_meV_per_atom": 173, "magnetic_order": "none"}, "notes_on_the_results": {"notes": ["The remaining notes are on the crystal's structure and ground state.", "Its volume ends 7% smaller than in the measured structure from which it began. The calculation leaves out thermal and zero-point expansion.", "Another structure of this formula, a measured one (COD 4500780) in space group P-1, made of separate C₆H₁₀O₂N₂ molecules, lies 58 meV per atom below the crystal."]}, "run_times": {"this_property": ["Our DFT code, r²SCAN+rVV10 single point with density of states (40 atoms, 60 k-points, 560-point k-mesh for the density of states): 28 s on 16 vCPUs (AMD EPYC)."]}}